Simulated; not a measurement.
{"formula": "Y2V4Si3C3", "space_group": "C2/c", "property": "relaxed structure and formation energy", "method": {"name": "r²SCAN", "program": "dft", "known_error": "On magnetic metals in our tests, it missed measured formation enthalpies by 0.08 eV per atom and volumes by 2% on average. Its competing phases and elements may have used any of our builds. Put on one zero, their energies agreed within 0.13 meV per atom in nine of ten, but about one magnetic run in fifty ended in another state."}, "notes": ["A learned potential took the relaxation's first steps, and DFT finished it. No distortion of lower symmetry was looked for, except any that an order of spins or orbitals brings, so the crystal may be unstable against one.", "The hull is built from a list of measured and predicted phases of these elements, in the same method. Most of those were relaxed by a learned potential and then loosely by DFT, which in a few left the potential's cell as it was.", "In our tests the cohesive energies of 22 transition metals missed by 0.4 eV per atom on average, and a compound carries its elements' errors in proportion.", "The states at the Fermi level are averaged over about 0.1 eV.", "A label such as V1 counts that element's sites, in the structure's order.", "The formation energy is relative to hcp Y (ferromagnetic in r²SCAN, unlike the real metal; the moments lower that metal by about 40 meV per Y atom), bcc V, diamond Si and graphite.", "Our list of phases has no other structure of this formula, so none was compared."], "caution": "Some of these results are doubtful; see the notes after them.", "values": {"formation_energy_eV_per_atom": -0.617, "energy_above_hull_meV_per_atom": 103, "cohesive_energy_eV_per_atom": 5.93, "band_gap_eV": 0.0, "states_at_fermi_level_per_eV_per_atom": 0.59, "unenhanced_sommerfeld_coefficient_mJ_per_K2_per_mol_of_atoms": 1.39, "density_g_per_cm3": 5.25, "volume_Å3_per_atom": 13.24, "magnetic_order": "ferromagnetic", "kind_of_order_is_decided_in_this_method": false, "net_moment_μB_per_formula_unit": 0.58, "dimensions_of_bonding": 3, "is_polar": false, "nearest_neighbours_Å": {"V–C": 2.01, "Y–C": 2.4, "Si–Si": 2.65}, "neighbours": {"Y": "3 C (1 at 2.40 and 2 at 2.43 Å), 8 V at 3.03 to 3.18 Å, 6 Si at 3.07 to 3.24 Å and 2 Y at 3.35 and 3.57 Å", "V1 and V2": "3 C at 2.01 to 2.03 Å, 3 Si at 2.69 to 2.73 Å, 5 V at 2.73 to 3.14 Å and 4 Y at 3.03 to 3.18 Å", "Si1 and Si2": "4 Si at 2.65 to 2.67 Å, 4 V at 2.69 to 2.73 Å and 4 Y at 3.07 to 3.24 Å", "C1 and C2": "4 V at 2.01 to 2.03 Å and 2 Y at 2.40 to 2.43 Å [CV₄Y₂ octahedron, angles 85 to 102°]"}, "lowest_mixture_of_other_formulas": [{"formula": "V6C5", "space_group": "P3_112", "share_of_atoms": 0.458, "formation_energy_eV_per_atom": -0.662, "structure_is_from": "the Materials Project"}, {"formula": "YSi", "space_group": "Cmcm", "share_of_atoms": 0.333, "formation_energy_eV_per_atom": -0.9, "structure_is_from": "the Materials Project"}, {"formula": "V10Si6C", "space_group": "P-31m", "share_of_atoms": 0.142, "formation_energy_eV_per_atom": -0.683, "structure_is_by_analogy": true}, {"formula": "SiC", "space_group": "P6_3mc", "share_of_atoms": 0.067, "formation_energy_eV_per_atom": -0.3, "structure_is_from": "the Materials Project"}], "energy_above_that_mixture_meV_per_atom": 103}, "structure": {"cell": {"a": 9.227, "b": 5.307, "c": 13.355, "beta": 103.72}, "sites": [["Y", "8f", 0.0379, 0.0796, 0.8791], ["V", "8f", 0.1111, 0.4046, 0.0783], ["V", "8f", 0.2284, 0.424, 0.4216], ["Si", "4e", 0, 0.4234, 0.25], ["Si", "8f", 0.2478, 0.161, 0.2515], ["C", "4c", 0.25, 0.25, 0], ["C", "8f", 0.0897, 0.2691, 0.5]], "relaxed_in": "r²SCAN", "before_relaxation": {"source": "a calculated one from the Open Quantum Materials Database", "space_group": "C2/c", "cell": {"a": 9.25, "b": 5.323, "c": 13.389, "beta": 103.73}, "sites": [["Y", "8f", 0.0382, 0.0801, 0.8792], ["V", "8f", 0.1111, 0.405, 0.0783], ["V", "8f", 0.2281, 0.4235, 0.4215], ["Si", "4e", 0, 0.4231, 0.25], ["Si", "8f", 0.2479, 0.1605, 0.2516], ["C", "4c", 0.25, 0.25, 0], ["C", "8f", 0.0893, 0.2677, 0.5]]}}, "notes_on_the_results": {"notes": ["Through its 3 C, Y shares edges with 1 Y and 2 V, and corners with 1 Y (Y–C–Y 180°) and 8 V. Through its 3 C, each V shares edges with 1 Y and 2 V, and corners with 4 Y and 5 V (V–C–V 94 to 180°). That count leaves out Si.", "The magnetic order is undecided, since the lowest states are too close to rank with confidence. DFT often gives a metal weak moments that the real one lacks, so this one's may not be real."]}, "run_times": {"relaxation_and_ground_state": ["The learned potential PET-OMat, first guess at the structure, which DFT may not use (24 atoms): 7 s on 4 vCPUs (AMD EPYC).", "r²SCAN single point, 13 runs: from 8 s to 90 s (both of those: 24 atoms, 120 k-points, spin-polarised, light settings) on 16 vCPUs, summing to 9.0 min.", "r²SCAN relaxation, 2 runs (24 atoms, 144 k-points, spin-polarised, 6 steps): 91 to 98 s each on 16 vCPUs (Intel Xeon).", "r²SCAN single point with band energies (24 atoms, 288 k-points, bands at 234 k-points, spin-polarised): 43 s on 16 vCPUs (AMD EPYC).", "Together these used 3.4 vCPU-hours."]}}